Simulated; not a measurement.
{"formula": "Y6RhGa2", "space_group": "P-62m", "property": "electric field gradients and quadrupole couplings", "method": {"name": "r²SCAN", "program": "dft", "known_error": "In our tests on 74 crystals, 83 quadrupole couplings of various elements lay typically 10% from the measured ones, and within 25% four times in five, though small ones can be far off."}, "notes": ["The gradients are for atoms at rest. Vzz is the tensor's principal value of largest size. A coupling is the size of eQVzz/h, for the isotope's tabulated quadrupole moment Q (Stone, IAEA, INDC(NDS)-0833, 2021). A site's number counts its element's sites in the structure's order."], "caution": "Some of these results are doubtful; see the notes after them.", "values": {"sites": {"Y1": {"Vzz_1e21_V_per_m2": 4.03, "asymmetry": 0.37}, "Y2": {"Vzz_1e21_V_per_m2": -2.11, "asymmetry": 0.63}, "Rh": {"Vzz_1e21_V_per_m2": 3.74, "asymmetry": 0.0}, "Ga": {"Vzz_1e21_V_per_m2": 0.96, "asymmetry": 0.0, "Vzz_axis": "along c", "isotope": "69Ga", "quadrupole_coupling_size_MHz": 3.96, "highest_NQR_line_MHz": 1.98}}}, "structure": {"cell": {"a": 7.756, "c": 4.438}, "sites": [["Y", "3f", 0.4129, 0, 0], ["Y", "3g", 0.7476, 0, 0.5], ["Rh", "1a", 0, 0, 0], ["Ga", "2d", "1/3", "2/3", 0.5]], "relaxed_in": "r²SCAN", "starting_structure": "a calculated one from the Alexandria database"}, "ground_state": {"method": "r²SCAN", "program": "dft", "energy_above_hull_meV_per_atom": 55, "magnetic_order": "none"}, "notes_on_the_results": {"notes": ["By Löwdin's projections, Ga's p orbital along the axis of Vzz holds 0.94 electrons, and the two across it 0.92 each on average. These counts move charge from anions to cations, so they compare only between sites with like neighbours, and to about 0.03 electron. In our tests an imbalance of under 0.2 electron followed the gradient poorly.", "At Y1, Y2 and Rh, a coarser mesh of k-points may change the gradient by up to a quarter, or by 0.04 × 10²¹ V/m² where it is small."]}, "run_times": {"this_property": ["r²SCAN single point with electric field gradients (9 atoms, 2,299 k-points): 22 s on 16 vCPUs (AMD EPYC).", "r²SCAN single point with electric field gradients (9 atoms, 896 k-points): 38 s on 4 vCPUs (AMD EPYC).", "r²SCAN single point (9 atoms, 539 k-points): 29 s on 4 vCPUs (AMD EPYC).", "Together these used 10 vCPU-minutes."]}}